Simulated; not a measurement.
{"formula": "NbVP", "space_group": "Pnma", "property": "Bader charges", "method": {"name": "r²SCAN, with Bader's analysis of the density", "program": "our DFT code", "known_error": "In our tests on over 100 crystals, our DFT code's and VASP's mean charges of an element differed by 0.01 e in the median, and by about 0.3 e at most, in perchlorates, where our DFT code's match a calculation with all the electrons."}, "notes": ["A Bader charge is not an oxidation state: in a salt it's usually smaller, and in an alloy it also counts how the atoms share the space.", "Our own script averages the atoms' charges, and gives any maximum of the density on a bond between two like atoms of a non-metal or metalloid to those atoms.", "Electrons between the atoms, as in an electride, count as an atom's unless the density has a maximum there."], "values": {"mean_charges_e": {"Nb": 0.96, "V": 0.78, "P": -1.74}, "mean_basin_volumes_Å3": {"Nb": 14.2, "V": 10.4, "P": 17.2}}, "structure": {"cell": {"a": 6.39, "b": 3.403, "c": 7.693}, "sites": [["Nb", "4c", 0.0389, 0.25, 0.168], ["V", "4c", 0.1361, 0.25, 0.5573], ["P", "4c", 0.2605, 0.25, 0.8605]], "relaxed_in": "r²SCAN", "starting_structure": "a calculated one from the Materials Project"}, "ground_state": {"method": "r²SCAN", "program": "our DFT code", "energy_above_hull_meV_per_atom": 0, "magnetic_order": "none"}, "run_times": {"this_property": ["Our DFT code, r²SCAN single point with Bader charges (12 atoms, 540 k-points): 26 s on 4 vCPUs (AMD EPYC)."]}}